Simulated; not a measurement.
{"pair": "In–Te", "atomic_numbers": [49, 52], "series": ["Short-range repulsion between In and another atom", "Short-range repulsion between Te and another atom"], "about": "The energy of two neutral atoms as they're pushed together, over that of the separate atoms in the same method. It sets how an ion scatters and slows in plasma etching, sputtering and implantation. Each value is that of the lowest electronic state found with the nuclei at rest. A real collision can be too fast to stay in that state, and can eject electrons, and in a solid the neighbours change the last few eV.", "method": "All-electron calculations in PySCF, spin-unrestricted, with scalar relativity (spin-free X2C), Gaussian nuclei, density fitting and no spin–orbit coupling. The basis is Dyall's uncontracted all-electron triple-zeta one, to which we added even-tempered diffuse functions, and d and f functions in its gaps. It has no counterpoise correction. Of the functionals, r²SCAN is the main one, and only ωB97M-V has a term for dispersion.", "search": "At each distance r²SCAN searched the spins and the numbers of filled σ, π, δ and φ orbitals, in the like double-zeta basis, with real orbitals and the symmetry C2v. It moved one electron at a time, tried the neighbouring distances' configurations and orbitals, and tried opposite spins on the two atoms. The other methods ranked up to twelve of its configurations within 2 eV of its lowest, in that basis. Its own lowest few and each of theirs were then run in the triple-zeta basis, where each method gives its lowest. They all start from r²SCAN's orbitals, so they can miss a state that it puts higher or lacks, as where Hartree–Fock would part the two spins further, or slide into another of the same symmetry. No solution's stability was tested, so one may be a saddle point, and too high. For each free atom, up to eight within 2 eV were run in every method. A d-block atom was also run from every high-spin filling of its s and d orbitals, and of their hybrids. Under about 100 eV, Hartree–Fock then made a like search of its own for the pair, and gives the lower of its two results. MP2 and CCSD(T) weren't run on that search's states.", "correlated_methods": "CCSD(T) is unrestricted MP2 in the triple-zeta basis, plus the difference between CCSD(T) and MP2 in the double-zeta one, without its highest empty orbitals. For the pair it's the lowest over the configurations that are lowest in r²SCAN, ωB97M-V or MP2. A run with an amplitude over 0.6 has broken down, and isn't counted, for the pair or for an atom. CCSD(T) also needs the same Hartree–Fock determinant in both bases. So under 100 eV it isn't given where a jump in the difference between their MP2 correlation energies suggests otherwise, as at about 0.2% of points. MP2 and CCSD(T) correlate the outer 29 of the 101 electrons, and are given only at distances where a gap still lies between those and the rest. In MP2 tests of four heavy pairs that freeze shallow shells, that raised the repulsion by up to 4% at 20 to 110 eV, and by up to 16% at a few eV.", "formulas": "ZBL, Kr–C and Molière aren't calculations of this pair. They're the general screened Coulomb formulas that simulators of sputtering and implantation use, with the last two on Firsov's screening length, as in SDTrimSP's manual (Mutzke et al., report IPP 2019-02).", "numerical_checks": "A sample of 89 pairs was searched again, about twice as widely. Atoms with open d shells are the hardest to search, and there is one such atom in 39 of those pairs, and two in 14. Of the sample's 1845 distances, the second search was over 0.05 eV lower at 5 (at worst by 0.08 eV, for Mg–La at 2.2 Å, or 4% of its energy of 2.11 eV), and the first at 4 (at worst by 0.12 eV, for Br–Zr at 2 Å, or 7.1% of its energy of -1.67 eV). At 24 test geometries of 12 pairs, a much finer grid, exact integrals on the same density, and dropping fewer nearly dependent functions each moved r²SCAN's repulsion by at most 0.004 eV, and at most 0.7%.", "lab_check": "This sort of pair hasn't been checked against measurements, which we have only for pairs of noble gases. Pairs of noble gases missed our check against 26 curves of 14 pairs, which were fitted to the scattering of fast beams between 1954 and 1974, and mostly come from one review (Leonas, Sov. Phys. Usp. 15, 266 (1973)). At the middles of those curves, from 0.4 to 78 eV, r²SCAN's closest approach is off by a mean 5.4% (the mark was 5%, the signed mean is +3.7% and the worst 13%), CCSD(T)'s by 5.4% and the ZBL formula's by 9.7%. In its changes between pairs, of a mean 0.61 Å, r²SCAN is off by 21% (the mark was a third), with the right sign in 219 of the 222 over 0.1 Å.", "doubts": ["Some of these results are doubtful; see the notes after them."], "free_atoms_in_r²SCAN": {"In": {"spin": 1, "highest_filled_level_eV": -3.06}, "Te": {"spin": 2, "highest_filled_level_eV": -5.5}}, "energies_eV": [{"distance_Å": 0.35, "r²SCAN": 9382.0, "LDA": 9355.0, "PBE0": 9375.8, "ωB97M-V": 9381.6, "Hartree–Fock": 9397.2, "ZBL": 9732.5, "Kr–C": 8973.9, "Molière": 10150.9}, {"distance_Å": 0.4, "r²SCAN": 6540.8, "LDA": 6518.9, "PBE0": 6536.8, "ωB97M-V": 6541.6, "Hartree–Fock": 6556.3, "ZBL": 6709.6, "Kr–C": 6143.2, "Molière": 7267.4}, {"distance_Å": 0.45, "r²SCAN": 4754.0, "LDA": 4734.6, "PBE0": 4751.3, "ωB97M-V": 4755.5, "Hartree–Fock": 4772.2, "ZBL": 4756.3, "Kr–C": 4318.3, "Molière": 5314.3}, {"distance_Å": 0.5, "r²SCAN": 3533.0, "LDA": 3514.5, "PBE0": 3530.7, "ωB97M-V": 3534.8, "Hartree–Fock": 3554.1, "ZBL": 3448.7, "Kr–C": 3102.9, "Molière": 3947.1}, {"distance_Å": 0.6, "r²SCAN": 2004.9, "LDA": 1990.3, "PBE0": 2003.5, "ωB97M-V": 2007.3, "Hartree–Fock": 2023.4, "ZBL": 1910.9, "Kr–C": 1688.2, "Molière": 2250.6}, {"distance_Å": 0.7, "r²SCAN": 1168.8, "LDA": 1158.0, "PBE0": 1168.4, "ωB97M-V": 1171.4, "Hartree–Fock": 1183.5, "ZBL": 1116.1, "Kr–C": 968.6, "Molière": 1323.3}, {"distance_Å": 0.8, "r²SCAN": 725.2, "LDA": 716.6, "PBE0": 724.9, "ωB97M-V": 727.4, "Hartree–Fock": 737.1, "MP2": 730.1, "CCSD(T)": 731.6, "ZBL": 677.9, "Kr–C": 577.5, "Molière": 794.9}, {"distance_Å": 0.9, "r²SCAN": 463.5, "LDA": 456.7, "PBE0": 463.3, "ωB97M-V": 465.3, "Hartree–Fock": 474.2, "MP2": 465.6, "CCSD(T)": 467.9, "ZBL": 424.8, "Kr–C": 354.0, "Molière": 485.3}, {"distance_Å": 1.0, "r²SCAN": 293.9, "LDA": 288.6, "PBE0": 293.6, "ωB97M-V": 295.1, "Hartree–Fock": 301.5, "MP2": 294.6, "CCSD(T)": 296.4, "ZBL": 273.2, "Kr–C": 221.6, "Molière": 299.9}, {"distance_Å": 1.1, "r²SCAN": 186.7, "LDA": 182.6, "PBE0": 186.5, "ωB97M-V": 187.5, "Hartree–Fock": 192.0, "MP2": 186.6, "CCSD(T)": 188.0, "ZBL": 179.7, "Kr–C": 140.8, "Molière": 187.3}, {"distance_Å": 1.2, "r²SCAN": 119.6, "LDA": 116.4, "PBE0": 119.5, "ωB97M-V": 120.2, "Hartree–Fock": 123.7, "MP2": 119.1, "CCSD(T)": 120.2, "ZBL": 120.6, "Kr–C": 90.56, "Molière": 117.9}, {"distance_Å": 1.3, "r²SCAN": 77.46, "LDA": 74.85, "PBE0": 77.46, "ωB97M-V": 78.0, "Hartree–Fock": 80.8, "MP2": 76.77, "CCSD(T)": 77.79, "ZBL": 82.47, "Kr–C": 58.78, "Molière": 74.75}, {"distance_Å": 1.4, "r²SCAN": 50.52, "LDA": 48.31, "PBE0": 50.57, "ωB97M-V": 50.98, "Hartree–Fock": 53.44, "MP2": 49.82, "CCSD(T)": 50.73, "ZBL": 57.34, "Kr–C": 38.43, "Molière": 47.67}, {"distance_Å": 1.5, "r²SCAN": 32.91, "LDA": 31.0, "PBE0": 32.99, "ωB97M-V": 33.32, "Hartree–Fock": 35.56, "MP2": 32.27, "CCSD(T)": 33.09, "ZBL": 40.48, "Kr–C": 25.28, "Molière": 30.56}, {"distance_Å": 1.6, "r²SCAN": 21.15, "LDA": 19.46, "PBE0": 21.24, "ωB97M-V": 21.51, "Hartree–Fock": 23.59, "MP2": 20.6, "CCSD(T)": 21.33, "ZBL": 28.98, "Kr–C": 16.72, "Molière": 19.68}, {"distance_Å": 1.8, "r²SCAN": 7.691, "LDA": 6.345, "PBE0": 7.788, "ωB97M-V": 7.981, "Hartree–Fock": 9.794, "MP2": 7.35, "CCSD(T)": 7.906, "ZBL": 15.39, "Kr–C": 7.398, "Molière": 8.25}, {"distance_Å": 2.0, "r²SCAN": 1.382, "LDA": 0.297, "PBE0": 1.481, "ωB97M-V": 1.652, "Hartree–Fock": 3.23, "MP2": 1.221, "CCSD(T)": 1.625, "ZBL": 8.498, "Kr–C": 3.317, "Molière": 3.503}, {"distance_Å": 2.2, "r²SCAN": -1.43, "LDA": -2.332, "PBE0": -1.328, "ωB97M-V": -1.152, "Hartree–Fock": 0.259, "MP2": -1.457, "CCSD(T)": -1.172, "ZBL": 4.835, "Kr–C": 1.503, "Molière": 1.502}, {"distance_Å": 2.4, "r²SCAN": -2.49, "LDA": -3.278, "PBE0": -2.391, "ωB97M-V": -2.207, "Hartree–Fock": -0.899, "MP2": -2.431, "CCSD(T)": -2.235, "ZBL": 2.813, "Kr–C": 0.687, "Molière": 0.65}], "closest_approach": {"about": "The turning point of a head-on collision with that energy in the centre-of-mass frame, by interpolating each method's energies.", "values": [{"energy_eV": 1, "distance_Å": {"r²SCAN": 2.019, "LDA": 1.966, "PBE0": 2.025, "ωB97M-V": 2.034, "Hartree–Fock": 2.13, "MP2": 2.012, "CCSD(T)": 2.033, "ZBL": 2.799, "Kr–C": 2.304, "Molière": 2.297}, "formulas'_errors_in_%_of_r²SCAN's_distance": {"ZBL": 38.6, "Kr–C": 14.1, "Molière": 13.7}, "of_the_methods_but_Hartree–Fock": {"spread_in_%_of_r²SCAN's_distance": 3.4, "against_ZBL": "all stop the atoms closer together"}}, {"energy_eV": 3, "distance_Å": {"r²SCAN": 1.931, "LDA": 1.89, "PBE0": 1.935, "ωB97M-V": 1.942, "Hartree–Fock": 2.011, "MP2": 1.923, "CCSD(T)": 1.94, "ZBL": 2.376, "Kr–C": 2.025, "Molière": 2.036}, "formulas'_errors_in_%_of_r²SCAN's_distance": {"ZBL": 23.0, "Kr–C": 4.9, "Molière": 5.4}, "of_the_methods_but_Hartree–Fock": {"spread_in_%_of_r²SCAN's_distance": 2.6, "against_ZBL": "all stop the atoms closer together"}}, {"energy_eV": 10, "distance_Å": {"r²SCAN": 1.753, "LDA": 1.727, "PBE0": 1.755, "ωB97M-V": 1.758, "Hartree–Fock": 1.796, "MP2": 1.745, "CCSD(T)": 1.757, "ZBL": 1.944, "Kr–C": 1.726, "Molière": 1.755}, "formulas'_errors_in_%_of_r²SCAN's_distance": {"ZBL": 10.9, "Kr–C": -1.5, "Molière": 0.2}, "of_the_methods_but_Hartree–Fock": {"spread_in_%_of_r²SCAN's_distance": 1.8, "against_ZBL": "all stop the atoms closer together"}}, {"energy_eV": 30, "distance_Å": {"r²SCAN": 1.521, "LDA": 1.507, "PBE0": 1.522, "ωB97M-V": 1.524, "Hartree–Fock": 1.542, "MP2": 1.517, "CCSD(T)": 1.523, "ZBL": 1.589, "Kr–C": 1.459, "Molière": 1.504}, "formulas'_errors_in_%_of_r²SCAN's_distance": {"ZBL": 4.5, "Kr–C": -4.1, "Molière": -1.1}, "of_the_methods_but_Hartree–Fock": {"spread_in_%_of_r²SCAN's_distance": 1.1, "against_ZBL": "all stop the atoms closer together"}}, {"energy_eV": 100, "distance_Å": {"r²SCAN": 1.241, "LDA": 1.234, "PBE0": 1.241, "ωB97M-V": 1.242, "Hartree–Fock": 1.25, "MP2": 1.24, "CCSD(T)": 1.242, "ZBL": 1.249, "Kr–C": 1.177, "Molière": 1.236}, "formulas'_errors_in_%_of_r²SCAN's_distance": {"ZBL": 0.6, "Kr–C": -5.1, "Molière": -0.4}, "of_the_methods_but_Hartree–Fock": {"spread_in_%_of_r²SCAN's_distance": 0.7, "against_ZBL": "all stop the atoms closer together"}}, {"energy_eV": 300, "distance_Å": {"r²SCAN": 0.995, "LDA": 0.992, "PBE0": 0.995, "ωB97M-V": 0.996, "Hartree–Fock": 1.001, "MP2": 0.996, "CCSD(T)": 0.997, "ZBL": 0.978, "Kr–C": 0.935, "Molière": 1.0}, "formulas'_errors_in_%_of_r²SCAN's_distance": {"ZBL": -1.7, "Kr–C": -6.1, "Molière": 0.5}, "of_the_methods_but_Hartree–Fock": {"spread_in_%_of_r²SCAN's_distance": 0.6, "against_ZBL": "all stop the atoms farther apart"}}, {"energy_eV": 1000, "distance_Å": {"r²SCAN": 0.732, "LDA": 0.73, "PBE0": 0.732, "ωB97M-V": 0.732, "Hartree–Fock": 0.734, "ZBL": 0.721, "Kr–C": 0.694, "Molière": 0.755}, "formulas'_errors_in_%_of_r²SCAN's_distance": {"ZBL": -1.4, "Kr–C": -5.1, "Molière": 3.1}, "of_the_methods_but_Hartree–Fock": {"spread_in_%_of_r²SCAN's_distance": 0.4, "against_ZBL": "all stop the atoms farther apart"}}, {"energy_eV": 3000, "distance_Å": {"r²SCAN": 0.528, "LDA": 0.527, "PBE0": 0.528, "ωB97M-V": 0.528, "Hartree–Fock": 0.529, "ZBL": 0.523, "Kr–C": 0.505, "Molière": 0.548}, "formulas'_errors_in_%_of_r²SCAN's_distance": {"ZBL": -1.0, "Kr–C": -4.3, "Molière": 3.8}, "of_the_methods_but_Hartree–Fock": {"spread_in_%_of_r²SCAN's_distance": 0.2, "against_ZBL": "all stop the atoms farther apart"}}]}, "momentum_transfer_cross_section": {"about": "The classical scattering integral of 1 − cos θ over the impact area, at that energy in the centre-of-mass frame, by our own quadrature. A calculated curve counts only where it's positive, so the pair's attraction is left out. The nuclear stopping is the energy that the moving atom loses to one at rest, integrated over the impact area, and so is that area times half its loss in a head-on collision. It's for the elements' mean masses, and leaves out electronic stopping.", "values": [{"energy_eV": 100, "area_Å²": {"r²SCAN": 5.53, "LDA": 5.46, "PBE0": 5.53, "ωB97M-V": 5.54, "Hartree–Fock": 5.61, "MP2": 5.51, "CCSD(T)": 5.54, "ZBL": 5.65, "Kr–C": 4.96, "Molière": 5.39}, "formulas'_errors_in_%_of_r²SCAN's_area": {"ZBL": 2.2, "Kr–C": -10.4, "Molière": -2.5}, "nuclear_stopping": {"In on Te": {"energy_in_the_laboratory_eV": 190, "eV_Å²": {"r²SCAN": 524.0, "ZBL": 535.0}}, "Te on In": {"energy_in_the_laboratory_eV": 211, "eV_Å²": {"r²SCAN": 582.0, "ZBL": 595.0}}}}, {"energy_eV": 300, "area_Å²": {"r²SCAN": 3.63, "LDA": 3.6, "PBE0": 3.63, "ωB97M-V": 3.63, "Hartree–Fock": 3.66, "MP2": 3.63, "CCSD(T)": 3.64, "ZBL": 3.54, "Kr–C": 3.21, "Molière": 3.62}, "formulas'_errors_in_%_of_r²SCAN's_area": {"ZBL": -2.5, "Kr–C": -11.5, "Molière": -0.2}, "nuclear_stopping": {"In on Te": {"energy_in_the_laboratory_eV": 570, "eV_Å²": {"r²SCAN": 1030.0, "ZBL": 1000.0}}, "Te on In": {"energy_in_the_laboratory_eV": 633, "eV_Å²": {"r²SCAN": 1150.0, "ZBL": 1120.0}}}}, {"energy_eV": 1000, "area_Å²": {"r²SCAN": 2.07, "LDA": 2.06, "PBE0": 2.07, "ωB97M-V": 2.07, "Hartree–Fock": 2.09, "ZBL": 1.98, "Kr–C": 1.83, "Molière": 2.15}, "formulas'_errors_in_%_of_r²SCAN's_area": {"ZBL": -4.2, "Kr–C": -11.5, "Molière": 3.7}, "nuclear_stopping": {"In on Te": {"energy_in_the_laboratory_eV": 1900, "eV_Å²": {"r²SCAN": 1960.0, "ZBL": 1880.0}}, "Te on In": {"energy_in_the_laboratory_eV": 2111, "eV_Å²": {"r²SCAN": 2180.0, "ZBL": 2090.0}}}}, {"energy_eV": 3000, "area_Å²": {"r²SCAN": 1.12, "LDA": 1.11, "PBE0": 1.12, "ωB97M-V": 1.12, "Hartree–Fock": 1.12, "ZBL": 1.08, "Kr–C": 1.01, "Molière": 1.2}, "formulas'_errors_in_%_of_r²SCAN's_area": {"ZBL": -3.0, "Kr–C": -9.6, "Molière": 7.3}, "nuclear_stopping": {"In on Te": {"energy_in_the_laboratory_eV": 5699, "eV_Å²": {"r²SCAN": 3170.0, "ZBL": 3080.0}}, "Te on In": {"energy_in_the_laboratory_eV": 6334, "eV_Å²": {"r²SCAN": 3520.0, "ZBL": 3420.0}}}}]}, "electronic_states": {"about": "In r²SCAN. The screening is the energy as a share of the bare nuclei's repulsion. The spin is the excess of electrons with one spin over those with the other, or 2S. Where S² is well over S(S + 1), the determinant mixes several spin states, and its spin needn't be the true ground state's. Other methods' spins are given where their lowest configuration's differs. A dipole is positive if the second atom's end is. The next configuration's energy is over the lowest's, and is given only where one that was run lies within 1 eV. It has to differ in its numbers of σ, π, δ or φ electrons, or of doubly filled orbitals.", "values": [{"distance_Å": 0.35, "screening": 0.0895, "electrons": "37 σ, 40 π, 20 δ, 4 φ", "spin": 1, "S²": 0.76, "highest_filled_level_eV": -6.28, "dipole_D": -0.69, "starts_tried": 5}, {"distance_Å": 0.4, "screening": 0.0713, "electrons": "37 σ, 40 π, 20 δ, 4 φ", "spin": 1, "S²": 0.76, "highest_filled_level_eV": -6.4, "dipole_D": -0.83, "starts_tried": 7}, {"distance_Å": 0.45, "screening": 0.0583, "electrons": "37 σ, 40 π, 20 δ, 4 φ", "spin": 1, "S²": 0.75, "highest_filled_level_eV": -5.92, "dipole_D": -0.86, "starts_tried": 9}, {"distance_Å": 0.5, "screening": 0.0481, "electrons": "37 σ, 40 π, 20 δ, 4 φ", "spin": 1, "S²": 0.75, "highest_filled_level_eV": -4.08, "dipole_D": -0.67, "next_configuration_eV": 0.68, "starts_tried": 18}, {"distance_Å": 0.6, "screening": 0.0328, "electrons": "38 σ, 42 π, 20 δ, 1 φ", "spin": 3, "S²": 3.76, "highest_filled_level_eV": -4.37, "dipole_D": -1.03, "spin_in_other_methods": {"Hartree–Fock": 7}, "next_configuration_eV": 0.8, "starts_tried": 30}, {"distance_Å": 0.7, "screening": 0.0223, "electrons": "39 σ, 44 π, 18 δ", "spin": 3, "S²": 3.76, "highest_filled_level_eV": -3.06, "dipole_D": 1.2, "next_configuration_eV": 0.16, "starts_tried": 24}, {"distance_Å": 0.8, "screening": 0.0158, "electrons": "39 σ, 46 π, 16 δ", "spin": 3, "S²": 3.76, "highest_filled_level_eV": -2.95, "dipole_D": -0.27, "spin_in_other_methods": {"LDA": 1}, "next_configuration_eV": 0.11, "starts_tried": 22}, {"distance_Å": 0.9, "screening": 0.0114, "electrons": "41 σ, 44 π, 16 δ", "spin": 1, "S²": 0.76, "highest_filled_level_eV": -2.05, "dipole_D": 0.22, "next_configuration_eV": 0.93, "starts_tried": 14}, {"distance_Å": 1.0, "screening": 0.00801, "electrons": "41 σ, 44 π, 16 δ", "spin": 1, "S²": 0.75, "highest_filled_level_eV": -2.29, "dipole_D": 0.61, "starts_tried": 10}, {"distance_Å": 1.1, "screening": 0.0056, "electrons": "41 σ, 44 π, 16 δ", "spin": 1, "S²": 0.75, "highest_filled_level_eV": -2.76, "dipole_D": 0.82, "starts_tried": 6}, {"distance_Å": 1.2, "screening": 0.00391, "electrons": "41 σ, 44 π, 16 δ", "spin": 1, "S²": 0.75, "highest_filled_level_eV": -3.24, "dipole_D": 0.68, "starts_tried": 6}, {"distance_Å": 1.3, "screening": 0.00274, "electrons": "41 σ, 44 π, 16 δ", "spin": 1, "S²": 0.75, "highest_filled_level_eV": -3.68, "dipole_D": 0.42, "starts_tried": 6}, {"distance_Å": 1.4, "screening": 0.00193, "electrons": "41 σ, 44 π, 16 δ", "spin": 1, "S²": 0.75, "highest_filled_level_eV": -4.04, "dipole_D": 0.15, "starts_tried": 6}, {"distance_Å": 1.5, "screening": 0.00135, "electrons": "41 σ, 44 π, 16 δ", "spin": 1, "S²": 0.75, "highest_filled_level_eV": -4.37, "dipole_D": -0.11, "starts_tried": 6}, {"distance_Å": 1.6, "screening": 0.000922, "electrons": "41 σ, 44 π, 16 δ", "spin": 1, "S²": 0.76, "highest_filled_level_eV": -4.66, "dipole_D": -0.38, "starts_tried": 6}, {"distance_Å": 1.8, "screening": 0.000377, "electrons": "41 σ, 44 π, 16 δ", "spin": 1, "S²": 0.76, "highest_filled_level_eV": -5.16, "dipole_D": -0.94, "starts_tried": 7}, {"distance_Å": 2.0, "screening": 7.53e-05, "electrons": "41 σ, 44 π, 16 δ", "spin": 1, "S²": 0.76, "highest_filled_level_eV": -5.57, "dipole_D": -1.54, "starts_tried": 7}, {"distance_Å": 2.2, "screening": -8.57e-05, "electrons": "41 σ, 44 π, 16 δ", "spin": 1, "S²": 0.76, "highest_filled_level_eV": -5.88, "dipole_D": -2.17, "starts_tried": 7}, {"distance_Å": 2.4, "screening": -0.000163, "electrons": "41 σ, 44 π, 16 δ", "spin": 1, "S²": 0.76, "highest_filled_level_eV": -5.74, "dipole_D": -2.8, "next_configuration_eV": 0.76, "starts_tried": 13}]}, "convergence_with_the_basis": [{"distance_Å": 0.5, "r²SCAN_eV": {"double_zeta": 3572.1, "triple_zeta": 3533.0, "quadruple_zeta": 3506.7}, "triple_over_quadruple_in_%": 0.7}, {"distance_Å": 1.0, "r²SCAN_eV": {"double_zeta": 298.4, "triple_zeta": 293.9, "quadruple_zeta": 292.9}, "triple_over_quadruple_in_%": 0.3}, {"distance_Å": 1.5, "r²SCAN_eV": {"double_zeta": 33.35, "triple_zeta": 32.91, "quadruple_zeta": 32.69}, "triple_over_quadruple_in_%": 0.7}, {"distance_Å": 2.0, "r²SCAN_eV": {"double_zeta": 1.424, "triple_zeta": 1.382, "quadruple_zeta": 1.339}, "triple_over_quadruple_in_%": 3.2}], "against_VASP": {"about": "How close VASP's PAW files can come. These are other runs than those above: r²SCAN without spin and with Fermi smearing of 0.3 eV, for the pair and its atoms, so that both codes treat spin and occupations alike. The values are free energies. VASP had its PBE-made files, a cubic box of 11 Å and the stated cutoff. Its error is against PySCF with all electrons, and includes those of its frozen cores, its overlapping spheres, its cutoff and its box, and that of PySCF's basis. The box's reached 3.5% in tests with Cs, at 3 eV. VASP's error is given as a percentage only where the all-electron repulsion is over 3 eV. A null is a run that didn't converge or finish, as VASP's may not where its spheres overlap far.", "values": [{"distance_Å": 1.1, "all_electrons_eV": 186.8, "VASP_eV": {"In and Te at 400 eV": 90.21, "In_d and Te at 400 eV": 82.54, "In_sv_GW and Te_sv_GW at 900 eV": 181.7}, "error_in_%": {"In and Te at 400 eV": -51.7, "In_d and Te at 400 eV": -55.8, "In_sv_GW and Te_sv_GW at 900 eV": -2.8}}, {"distance_Å": 1.2, "all_electrons_eV": 119.8, "VASP_eV": {"In and Te at 400 eV": 71.2, "In_d and Te at 400 eV": 65.38, "In_sv_GW and Te_sv_GW at 900 eV": 119.1}, "error_in_%": {"In and Te at 400 eV": -40.6, "In_d and Te at 400 eV": -45.4, "In_sv_GW and Te_sv_GW at 900 eV": -0.6}}, {"distance_Å": 1.3, "all_electrons_eV": 77.68, "VASP_eV": {"In and Te at 400 eV": 55.24, "In_d and Te at 400 eV": 51.73, "In_sv_GW and Te_sv_GW at 900 eV": 78.82}, "error_in_%": {"In and Te at 400 eV": -28.9, "In_d and Te at 400 eV": -33.4, "In_sv_GW and Te_sv_GW at 900 eV": 1.5}}, {"distance_Å": 1.4, "all_electrons_eV": 50.76, "VASP_eV": {"In and Te at 400 eV": 41.87, "In_d and Te at 400 eV": 39.83, "In_sv_GW and Te_sv_GW at 900 eV": 51.69}, "error_in_%": {"In and Te at 400 eV": -17.5, "In_d and Te at 400 eV": -21.5, "In_sv_GW and Te_sv_GW at 900 eV": 1.8}}, {"distance_Å": 1.5, "all_electrons_eV": 33.18, "VASP_eV": {"In and Te at 400 eV": 30.6, "In_d and Te at 400 eV": 29.19, "In_sv_GW and Te_sv_GW at 900 eV": 33.49}, "error_in_%": {"In and Te at 400 eV": -7.8, "In_d and Te at 400 eV": -12.0, "In_sv_GW and Te_sv_GW at 900 eV": 0.9}}, {"distance_Å": 1.6, "all_electrons_eV": 21.43, "VASP_eV": {"In and Te at 400 eV": 21.28, "In_d and Te at 400 eV": 20.14, "In_sv_GW and Te_sv_GW at 900 eV": 21.42}, "error_in_%": {"In and Te at 400 eV": -0.7, "In_d and Te at 400 eV": -6.0, "In_sv_GW and Te_sv_GW at 900 eV": 0.0}}, {"distance_Å": 1.8, "all_electrons_eV": 7.989, "VASP_eV": {"In and Te at 400 eV": 8.392, "In_d and Te at 400 eV": 7.805, "In_sv_GW and Te_sv_GW at 900 eV": 7.89}, "error_in_%": {"In and Te at 400 eV": 5.0, "In_d and Te at 400 eV": -2.3, "In_sv_GW and Te_sv_GW at 900 eV": -1.2}}, {"distance_Å": 2.0, "all_electrons_eV": 1.673, "VASP_eV": {"In and Te at 400 eV": 1.792, "In_d and Te at 400 eV": 1.574, "In_sv_GW and Te_sv_GW at 900 eV": 1.612}}, {"distance_Å": 2.2, "all_electrons_eV": -1.191, "VASP_eV": {"In and Te at 400 eV": -1.142, "In_d and Te at 400 eV": -1.238, "In_sv_GW and Te_sv_GW at 900 eV": -1.222}}, {"distance_Å": 2.4, "all_electrons_eV": -2.382, "VASP_eV": {"In and Te at 400 eV": -2.348, "In_d and Te at 400 eV": -2.4, "In_sv_GW and Te_sv_GW at 900 eV": -2.397}}]}, "notes_on_the_results": {"doubts": ["At 0.8 Å a coupled-cluster amplitude is over 0.25, so one determinant describes the pair poorly, and MP2 and CCSD(T) are less sure there."]}, "run_times": ["a free atom's levels in PySCF, in r²SCAN and then Hartree–Fock, to choose its frozen core, 2 runs (1 atoms): 3 to 5 s each on 16 vCPUs (AMD EPYC).", "all-electron runs of a free atom in PySCF: a search of its configurations in r²SCAN, and then LDA, PBE0, ωB97M-V, Hartree–Fock, MP2 and CCSD(T), 2 runs (1 atoms): 30 to 67 s each on 16 vCPUs (AMD EPYC).", "all-electron runs of the pair at each distance in PySCF: a search of its configurations in r²SCAN, and then LDA, PBE0, ωB97M-V, Hartree–Fock, MP2 and CCSD(T) (2 atoms): 5,291 s on 32 vCPUs (AMD EPYC).", "a search of the pair's configurations, in all-electron Hartree–Fock in PySCF (2 atoms): 586 s on 32 vCPUs (AMD EPYC).", "all-electron r²SCAN single points without spin in PySCF, of the pair and its atoms (2 atoms): 161 s on 16 vCPUs (Intel Xeon)."]}